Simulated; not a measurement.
{"formula": "LiFeSe4O10", "space_group": "Pnc2", "property": "band gap and magnetic moments under pressure", "method": {"name": "r²SCAN+U (U = 2.5 eV on Fe), from cells of slightly less and more volume with the shape and atoms relaxed, at 0 K", "program": "dft", "known_error": "In our tests of r²SCAN on nine mostly stiff crystals without moments, the gap's dE/d ln V was on average 1.0 eV from the measured one and its dE/dP 7 meV per GPa, though a soft crystal's error per GPa can be many times that, and those tests say nothing of a magnet's slopes."}, "notes": ["The remaining notes are on the crystal's structure and ground state.", "In our tests on oxides, the gap in r²SCAN with a U missed measured ones by 0.5 eV on average, and was about as often too wide as too narrow.", "r²SCAN+U can choose the wrong magnetic order, or give one to a crystal that really has none."], "structure": {"cell": {"a": 5.992, "b": 6.807, "c": 10.336}, "sites": [["Li", "2a", 0, 0, 0], ["Fe", "2b", 0.5, 0, 0.1233], ["Se", "4c", 0.2213, 0.1305, 0.7233], ["Se", "4c", 0.2767, 0.6354, 0.913], ["O", "2a", 0, 0, 0.633], ["O", "2b", 0.5, 0, 0.4944], ["O", "4c", 0.0875, 0.2017, 0.8546], ["O", "4c", 0.2213, 0.1638, 0.1287], ["O", "4c", 0.3134, 0.6506, 0.4923], ["O", "4c", 0.398, 0.6844, 0.7691]], "relaxed_in": "r²SCAN+U (U = 2.5 eV on Fe)", "starting_structure": "a calculated one from the Materials Project"}, "values": {"gap_slope_with_pressure_meV_per_GPa": 20.4, "gap_slope_with_log_volume_eV": -1.14, "least_direct_gap_slope_with_log_volume_eV": -1.15, "log_moment_slope_with_log_volume": 0.0, "hydrostatic_bulk_modulus_GPa": 55.9}, "ground_state": {"method": "r²SCAN+U", "program": "dft", "energy_above_hull_meV_per_atom": 3, "band_gap_eV": 2.09, "magnetic_order": "antiferromagnetic"}, "notes_on_the_results": {"notes": ["With 2% less and more volume (steps of 0.02 in ln V), and the shape and atoms relaxed, in the same magnetic order, the pressure changes by +1.17 and −1.06 GPa, which is a bulk modulus of 55.9 GPa. Each 1% of volume changes a by 0.55%, b by 0.20% and c by 0.24%.", "The r²SCAN+U gap changes by +21 meV when squeezed and by −24 meV when stretched, so dE/d ln V is −1.14 eV and dE/dP is 20.4 meV per GPa.", "The gap stays direct, so the least direct gap has nearly the same slope.", "The integral of the spin density's size, which is 0.31 μB per atom, changes by −0.01% when squeezed and by +0.01% when stretched, so d ln m/d ln V is 0.00."]}, "run_times": {"this_property": ["r²SCAN+U relaxation in a fixed cell, 6 runs (64 atoms, 54 k-points, spin-polarised): from 75 s (2 steps) to 3.4 min (6 steps) on 16 vCPUs, summing to 14 min.", "r²SCAN+U single point with band energies, 3 runs (64 atoms, 54 k-points, bands at 19 k-points, spin-polarised): 89 s to 1.7 min each on 16 vCPUs (AMD EPYC), summing to 4.7 min.", "Together these used 5.1 vCPU-hours."]}}